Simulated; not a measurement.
{"formula": "Th2(CN2)N2", "space_group": "I4/mmm", "property": "effective masses", "method": {"name": "r²SCAN without spin–orbit coupling or phonons, as the bare bands' conductivity masses, averaged over each edge's carriers at 300 K", "program": "The DFT code and BoltzTraP2 26.3.1", "known_error": "We have no test on the bands of thorium, whose masses depend strongly on the functional."}, "notes": ["A carrier's mass is the harmonic mean over directions.", "The distance to the next band is the least at one k-point, among the states within 0.1 eV of the edge.", "In reality an actinide's 5f bands are much changed by spin–orbit coupling and by correlation, which are left out, so the figures for any edge that is made of them are only a rough guide.", "Coordinates of k are in the reciprocal axes of the conventional cell.", "The remaining notes are on the crystal's structure and ground state.", "The gap in r²SCAN is typically 20 to 30% too narrow, by our tests."], "values": {"electron_mass_mₑ": 0.66, "electron_masses_by_direction_mₑ": {"in the ab plane": 0.48, "along c": 2.4}, "electron_density_of_states_mass_mₑ": 0.79, "effective_density_of_conduction_states_at_300_K_per_cm3": 1.8e+19, "conduction_bottom_at": "zone-boundary point k = (0, 0, 1)", "distance_to_the_next_conduction_band_eV": 1.19, "hole_mass_mₑ": 1.0, "hole_masses_by_direction_mₑ": {"in the ab plane": 0.8, "along c": 2.0}, "hole_density_of_states_mass_mₑ": 2.9, "effective_density_of_valence_states_at_300_K_per_cm3": 1.3e+20, "valence_top_at": "near k = (0.29, 0.29, 1)", "distance_to_the_next_valence_band_eV": 1.0}, "structure": {"cell": {"a": 3.887, "c": 15.275}, "sites": [["Th", "4e", 0, 0, 0.3303], ["C", "2a", 0, 0, 0], ["N", "4d", 0, 0.5, 0.25], ["N", "4e", 0, 0, 0.081]], "relaxed_in": "r²SCAN", "starting_structure": "a calculated one from the Alexandria database"}, "ground_state": {"method": "r²SCAN", "program": "dft", "energy_above_hull_meV_per_atom": 150, "magnetic_order": "none"}, "notes_on_the_results": {"notes": ["The remaining notes are on the crystal's structure and ground state.", "The crystal lies 150 meV per atom above another structure of this formula, one from our own calculations in space group P-3m1."]}, "run_times": {"this_property": ["r²SCAN single point with band energies, 4 runs (7 atoms, 72 k-points): from 6 s (bands at 1 k-point) to 16 s (bands at 253 k-points) on 4 vCPUs (Intel Xeon), summing to 44 s.", "r²SCAN single point with band energies, 2 runs (7 atoms, 72 k-points, bands at 320 k-points): 6 to 10 s each on 16 vCPUs (Intel Xeon).", "BoltzTraP2, band interpolation and Boltzmann transport (7 atoms, 3 bands, 526 irreducible k-points): 7 s on 4 vCPUs (AMD EPYC).", "Together these used 7.7 vCPU-minutes."]}}